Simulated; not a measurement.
{"formula": "Sc5Pt4Zn", "space_group": "P4/mmm", "property": "relaxed structure and formation energy", "method": {"name": "r²SCAN", "program": "our DFT code", "known_error": "On alloys and other crystals with few anions or none in our tests, it missed measured formation enthalpies by 0.05 eV per atom and volumes by 1.5% on average. Its competing phases and elements may have used any of our builds. Put on one zero, their energies agreed within 0.13 meV per atom in nine of ten, but about one magnetic run in fifty ended in another state."}, "notes": ["A learned potential took the relaxation's first steps, and DFT finished it. No distortion of lower symmetry was looked for, except any that an order of spins or orbitals brings, so the crystal may be unstable against one.", "The values with spin–orbit coupling rest on a further run, with no atom moved. All the others leave it out. In our tests on six compounds, our DFT code and VASP differed by 0.01 eV per atom on average in the coupling's effect on the formation energy.", "The hull is built from a list of measured and predicted phases of these elements, in the same method. Most of those were relaxed by a learned potential and then loosely by DFT, which in a few left the potential's cell as it was.", "In our tests the cohesive energies of 22 transition metals missed by 0.4 eV per atom on average, and a compound carries its elements' errors in proportion.", "The states at the Fermi level are averaged over about 0.1 eV.", "A label such as Sc1 counts that element's sites, in the structure's order.", "The formation energy is relative to hcp Sc (ferromagnetic in r²SCAN, unlike the real metal; the moments lower that metal by about 40 meV per Sc atom), fcc Pt and hcp Zn.", "Our list of phases has no other structure of this formula, so none was compared."], "structure": {"cell": {"a": 3.347, "c": 15.88}, "sites": [["Sc", "1a", 0, 0, 0], ["Sc", "2g", 0, 0, 0.1983], ["Sc", "2g", 0, 0, 0.3966], ["Pt", "2h", 0.5, 0.5, 0.0987], ["Pt", "2h", 0.5, 0.5, 0.298], ["Zn", "1d", 0.5, 0.5, 0.5]], "relaxed_in": "r²SCAN", "before_relaxation": {"source": "a calculated one from the Alexandria database", "space_group": "P4/mmm", "cell": {"a": 3.289, "c": 16.703}, "sites": [["Sc", "1a", 0, 0, 0], ["Sc", "2g", 0, 0, 0.2001], ["Sc", "2g", 0, 0, 0.3987], ["Pt", "2h", 0.5, 0.5, 0.1012], ["Pt", "2h", 0.5, 0.5, 0.3016], ["Zn", "1d", 0.5, 0.5, 0.5]]}}, "values": {"formation_energy_eV_per_atom": -1.137, "energy_above_hull_meV_per_atom": 16, "cohesive_energy_eV_per_atom": 5.57, "band_gap_eV": 0.0, "states_at_fermi_level_per_eV_per_atom": 0.5, "unenhanced_sommerfeld_coefficient_mJ_per_K2_per_mol_of_atoms": 1.17, "density_g_per_cm3": 9.99, "volume_Å3_per_atom": 17.79, "magnetic_order": "none", "formation_energy_with_spin_orbit_eV_per_atom": -1.12, "band_gap_with_spin_orbit_eV": 0.0, "states_at_fermi_level_with_spin_orbit_per_eV_per_atom": 0.44, "dimensions_of_bonding": 3, "is_polar": false, "nearest_neighbours_Å": {"Sc–Pt": 2.84, "Sc–Zn": 2.88}, "neighbours": {"Sc1": "8 Pt at 2.84 Å and 6 Sc (2 at 3.15 and 4 at 3.35 Å)", "Sc2": "8 Pt at 2.85 Å and 6 Sc (2 at 3.15 and 4 at 3.35 Å)", "Sc3": "4 Pt at 2.84 Å, 4 Zn at 2.88 Å and 6 Sc (1 at 3.15, 1 at 3.28 and 4 at 3.35 Å)", "Pt1": "8 Sc (4 at 2.84 and 4 at 2.85 Å) and 6 Pt (1 at 3.14, 1 at 3.16 and 4 at 3.35 Å)", "Pt2": "8 Sc (4 at 2.84 and 4 at 2.85 Å), 5 Pt (1 at 3.16 and 4 at 3.35 Å) and 1 Zn at 3.21 Å", "Zn": "8 Sc at 2.88 Å and 2 Pt at 3.21 Å"}, "shortest_distances_of_other_pairs_Å": {"Zn–Zn": 3.35}, "lowest_mixture_of_other_formulas": [{"formula": "Sc3Pt2Zn", "space_group": "P-3m1", "share_of_atoms": 0.6, "formation_energy_eV_per_atom": -1.042, "structure_is_by_analogy": true}, {"formula": "ScPt", "space_group": "Cmcm", "share_of_atoms": 0.4, "formation_energy_eV_per_atom": -1.32, "structure_is_from": "OQMD"}], "energy_above_that_mixture_meV_per_atom": 16}, "notes_on_the_results": {"notes": ["The ScPt in the mixture lies 15 meV per atom below a measured form, which is in space group Pm-3m (COD 1523662).", "The relaxed crystal is itself among the listed phases, one from Alexandria.", "No lower state came from starting with parallel spins."]}, "run_times": {"relaxation_and_ground_state": ["The learned potential PET-MAD, first guess at the structure, which DFT may not use (10 atoms): 12 s on 4 vCPUs (Intel Xeon).", "Our DFT code, r²SCAN single point, 5 runs (10 atoms): from 10 s (256 k-points, light settings) to 16 s (256 k-points, spin-polarised, light settings) on 4 vCPUs, summing to 70 s.", "Our DFT code, r²SCAN relaxation, 2 runs (10 atoms): 14 s (484 k-points, 4 steps) and 16 s (256 k-points, 8 steps) on 16 vCPUs (AMD EPYC).", "Our DFT code, r²SCAN single point with band energies (10 atoms, 288 k-points, bands at 141 k-points): 10 s on 16 vCPUs (AMD EPYC).", "Our DFT code, r²SCAN single point with density of states (10 atoms, 98 k-points, 784-point k-mesh for the density of states): 17 s on 4 vCPUs (Intel Xeon).", "Our DFT code, r²SCAN+SOC single point with density of states (10 atoms, 98 k-points, 784-point k-mesh for the density of states): 20 s on 16 vCPUs (AMD EPYC).", "Together these used 23 vCPU-minutes."]}}